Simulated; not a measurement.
{"formula": "GaAlAs2", "space_group": "R3m", "property": "point defect", "of": {"defect": "As on Ga's site"}, "method": {"name": "DD-RSH-CAM supercell at one k-point, with the atoms held where r²SCAN left them after a search in PBEsol, and corrected for its size", "program": "VASP 6.6.1, with our DFT code for the band gap and the permittivities, and pydefect 0.10.1 for the correction", "known_error": "This sort of defect wasn't checked systematically, but donors' levels deeper than 0.1 eV were 0.4 eV from measured ones on average, and anion vacancies' 0.2 eV."}, "notes": ["Charges from +2 to −2 were calculated, in a supercell of 48 atoms whose images lie 10.6 Å apart. There, at one mean-value k-point, away from Γ, VASP relaxed 17 defect structures with PBEsol, and then, with r²SCAN, the best at each charge that the defect held. A relaxation stops, often at its first step in the second functional, once it is predicted to gain under 4 meV more in the first or 8 meV in the second, and that gain is counted. One that runs out of steps may have up to 50 meV left. The size correction (after Kumagai and Oba) uses a static permittivity of 11.7 to 11.8 by axis.", "Only the nearest neighbours are listed, so longer bonds may be left out.", "The remaining notes are on the crystal's structure and ground state.", "The gap in r²SCAN is typically 20 to 30% too narrow, by our tests."], "structure": {"cell": {"a": 4.012, "c": 19.652}, "sites": [["Ga", "3a", 0, 0, 0], ["Al", "3a", 0, 0, 0.4995], ["As", "3a", 0, 0, 0.125], ["As", "3a", 0, 0, 0.6247]], "relaxed_in": "r²SCAN", "starting_structure": "a calculated one from the Materials Project"}, "values": {"host_band_gap_eV": 1.92, "stable_charges": [2, 1, 0], "transition_levels": [{"charges": "+2/+1", "above_valence_band_eV": 0.72, "below_conduction_band_eV": 1.2}, {"charges": "+1/0", "above_valence_band_eV": 1.09, "below_conduction_band_eV": 0.83}]}, "ground_state": {"method": "r²SCAN", "program": "our DFT code", "energy_above_hull_meV_per_atom": 3, "magnetic_order": "none"}, "notes_on_the_results": {"notes": ["VASP then ran DD-RSH-CAM on five of the defect's structures and on the perfect cell, with the atoms held. Those are the states that were stable in r²SCAN or might become so, and the hybrid hasn't tested any other charge. The valence-band top is the perfect cell's highest level, moved by r²SCAN's step from its k-point to the true top, and the gap of 1.9 eV is DD-RSH-CAM's by our DFT code. DD-RSH-CAM's share of exact exchange falls from 100% at short range to 10% at long range, which is the inverse of the crystal's electronic permittivity, and is half way between at 0.4 Å.", "As the Fermi level rises through the gap, the defect's charge goes from +2 to +1, then 0. (+2/+1) lies 0.72 eV above the valence-band top and 1.20 eV below the conduction-band bottom. (+1/0) lies 1.09 eV above the valence-band top and 0.83 eV below the conduction-band bottom. No negative state was found to be stable in the gap (though the crossing (0/−1) lies only 0.19 eV inside the conduction band).", "Counting from the valence-band top, the study from r²SCAN's energies, in HSE06's gap of 1.7 eV, has (+2/+1) at 0.52 eV; (+1/0) at 0.94 eV. That puts (+2/+1) 1.20 eV and (+1/0) 0.78 eV below HSE06's conduction-band bottom.", "At a charge of +2, it has 4 As at 2.48 Å, where Ga had 4 As at 2.46 Å. At a charge of +1, with one unpaired electron and 80% of the atoms' spin on five As, it has 4 As at 2.55 Å, where Ga had 4 As at 2.46 Å. At a charge of 0, it has 4 As at 2.56 to 2.63 Å, where Ga had 4 As at 2.46 Å."]}, "run_times": {"this_property": ["Our DFT code, r²SCAN DFPT permittivity and Born charges with their ground state (4 atoms, 256 k-points, 864-point k-mesh for the density and further k-points of its own for the field's response): 1.7 min on 4 vCPUs (Intel Xeon Platinum 8259CL).", "Our DFT code, RPA@r²SCAN dielectric matrix at one q-point with its ground state (4 atoms, 4 k-points, 820 empty bands, 150 eV screening cutoff): 8 s on 4 vCPUs (AMD EPYC).", "Our DFT code, DD-RSH-CAM single point (4 atoms, 196 k-points): 24 s on 16 vCPUs (AMD EPYC).", "Our DFT code, DD-RSH-CAM's screened stand-in single point with band energies (4 atoms, 196 k-points, bands at 1 k-point): 35 s on 16 vCPUs (AMD EPYC).", "Our DFT code, r²SCAN single point (4 atoms, 108 k-points): 4 s on 4 vCPUs (AMD EPYC).", "Our DFT code, HSE06 single point with band energies (4 atoms, 196 k-points, bands at 1 k-point): 27 s on 16 vCPUs (AMD EPYC).", "Our DFT code, r²SCAN single point with band energies (4 atoms, 196 k-points, bands at 4 k-points): 8 s on 4 vCPUs (AMD EPYC).", "Our DFT code, r²SCAN DFPT Γ-point phonons, permittivity and Born charges with their ground state (4 atoms, 256 k-points, 864-point k-mesh for the density and further k-points of its own for the field's response): 47 s on 4 vCPUs (AMD EPYC 9R45).", "pydefect, finite-size charge corrections, 20 runs: 2 to 3 s each on 4 vCPUs, summing to 49 s.", "Its runs, timed or not, include those on the perfect crystal, and the semilocal search for the defect's structures."]}}